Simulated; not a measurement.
{"formula": "Cs2Hg2GeBr4", "space_group": "I4/mmm", "property": "band gap", "method": {"name": "HSE06, without phonons or spin–orbit coupling, but for the values that name the coupling", "program": "dft", "known_error": "In our tests on 27 semiconductors to which it gave under 1 eV, HSE06 missed the measured gap by 0.2 eV on average."}, "notes": ["HSE06's band edges were sought on its k-mesh, at points where the ground state's bands lie at or near their edges, and where its own levels pointed to a narrower gap. So a place that symmetry doesn't fix is usually taken from those bands, and is only rough.", "The change that spin–orbit coupling makes to the gap is from HSE06 made self-consistent with it.", "If this is a halide perovskite, its gap with the coupling is far too narrow: in our tests by 0.5 eV with germanium, and in static cubic cells by 1.1 to 2.1 with tin and 1.5 with lead.", "Coordinates of k are in the reciprocal axes of the conventional cell."], "structure": {"cell": {"a": 8.408, "c": 8.385}, "sites": [["Cs", "4d", 0, 0.5, 0.25], ["Hg", "4e", 0, 0, 0.329], ["Ge", "2a", 0, 0, 0], ["Br", "8h", 0.2332, 0.2332, 0]], "relaxed_in": "r²SCAN+rVV10", "starting_structure": "a calculated one from the Alexandria database"}, "values": {"band_gap_eV": 0.24, "gap_type": "indirect", "valence_top_at": "near k = (0, 0, 0.45)", "conduction_bottom_at": "zone-boundary point k = (0.5, 0, 0.5)", "least_direct_gap_eV": 0.61, "least_direct_gap_at": "zone-boundary point k = (0.5, 0, 0.5)", "band_gap_with_spin_orbit_eV": 0.14, "least_direct_gap_with_spin_orbit_eV": 0.52}, "ground_state": {"method": "r²SCAN+rVV10", "program": "dft", "energy_above_hull_meV_per_atom": 33, "band_gap_eV": 0.14, "band_gap_with_spin_orbit_eV": 0.0, "magnetic_order": "none"}, "run_times": {"this_property": ["HSE06 single point with band energies, 3 runs (9 atoms): from 6 s (16 k-points, bands at 2 k-points) to 26 s (4×4×4 k-mesh, bands at 6 k-points) on 16 vCPUs, summing to 52 s.", "HSE06+SOC single point with band energies (9 atoms, 16 k-points, bands at 2 k-points): 2.3 min on 16 vCPUs (Intel Xeon).", "Together these used 51 vCPU-minutes."]}}